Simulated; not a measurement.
{"series": "NH* + O* → OH* + N* on CoSi₂(111)", "what_changes": "the layer that covers the face", "about": "These values are gathered from the members' own records, and the series may have further members that aren't given here. A pair of members is compared in the methods that have both. The methods disagree on it if two put it in opposite orders, each by more than any stated margin, and it's otherwise too close to tell if one is within that margin. Signs are counted likewise. A percentage is null where the mean size is within the margin. Agreement between methods doesn't show that they're right.", "quantities": [{"quantity": "the top above the reactants, in eV", "methods_and_checks": ["Plane-wave PAW DFT. rev-vdW-DF2 made the structures and vibrations, from starts that learned potentials proposed, and r²SCAN+rVV10, optB88-vdW and RPBE are single points on those structures. optB88-vdW is close kin to rev-vdW-DF2, so their agreement shows little. RPBE has no dispersion, so it binds large fragments too weakly, to the slab and to each other. A star marks what is adsorbed. Energies are electronic, with no zero-point energy unless they say so. PET-MAD ran with D3 dispersion. A covered cell keeps its whole layer, and no barrier to getting through that is counted. Against 15 barriers of small molecules on Ru, Rh, Ir and NiAl, derived from measurements (three are those of functionals that match molecular beams, one of them RPBE), the mean absolute error was 0.41 eV (46% of the mean size) in rev-vdW-DF2, 0.50 (55%) in r²SCAN+rVV10, 0.35 (39%) in optB88-vdW and 0.16 (18%) in RPBE. On average rev-vdW-DF2 put the 7 from the gas 0.56 eV (77%) too low, the 5 splittings on the surface 0.29 eV (31%) too low and the 3 recombinations 0.28 eV (22%) too high. In rev-vdW-DF2, 29 differences between them of over 0.2 eV (0.87 on average) were 58% off, and 86% had the right sign. So rev-vdW-DF2 missed our pass mark (0.2 eV and 25%, with differences under 50% off and 85% right in sign). RPBE met it. Trends between faces are barely tested. No measured case had a halogen, a precursor or a large ligand, or was on Mo or a silicide. That check is of clean faces. Among spectators only two values were checked, water's binding among O on Ru and CO's barrier to burning among O on Rh (with 0.44 of a layer, against the measured 0.5), and the mean absolute error was 0.18 eV (20% of the mean size) in rev-vdW-DF2, 0.33 (37%) in r²SCAN+rVV10, 0.18 (21%) in optB88-vdW and 0.27 (30%) in RPBE. These are too few for a pass."], "members": [{"member": "none", "rev-vdW-DF2": 0.59, "r²SCAN+rVV10": 0.72, "optB88-vdW": 0.58, "RPBE": 0.59}, {"member": "SiCl*, 6 in the cell, or 5.4 a nm²", "note": "On the lowest proposed path DFT couldn't converge this step's saddle, so the barrier is only an estimate, which may be too high or too low. Its own record lists doubts.", "rev-vdW-DF2": 0.34, "r²SCAN+rVV10": 0.54, "optB88-vdW": 0.32, "RPBE": 0.38}, {"member": "N*, 11 in the cell, or 9.9 a nm²", "note": "Its own record lists doubts. ", "rev-vdW-DF2": 0.1, "r²SCAN+rVV10": 0.56, "optB88-vdW": 0.0, "RPBE": 0.46}, {"member": "Si*, 18 in the cell, or 16.1 a nm²", "note": "Its own record lists doubts.", "rev-vdW-DF2": 0.49, "r²SCAN+rVV10": 0.57, "optB88-vdW": 0.54, "RPBE": 0.33}], "agreement": {"margin": 0.05, "all methods but RPBE": {"on_each_member's_sign": {"agree": 3, "disagree": 0, "too_close_to_tell": 1}, "on_each_pair's_order": {"agree": 2, "disagree": 0, "too_close_to_tell": 4}}, "all methods": {"on_each_member's_sign": {"agree": 3, "disagree": 0, "too_close_to_tell": 1}, "on_each_pair's_order": {"agree": 2, "disagree": 2, "too_close_to_tell": 2}}, "r²SCAN+rVV10 against rev-vdW-DF2": {"on_each_member's_sign": {"agree": 4, "disagree": 0}, "on_each_pair's_order": {"agree": 3, "disagree": 0, "too_close_to_tell": 3}, "mean_difference": 0.218, "mean_absolute_difference_as_percent_of_the_mean_size": 57.2, "mean_absolute_difference_in_changes_between_members_as_percent_of_their_mean_size": 74.7}, "optB88-vdW against rev-vdW-DF2": {"on_each_member's_sign": {"agree": 3, "disagree": 0, "too_close_to_tell": 1}, "on_each_pair's_order": {"agree": 5, "disagree": 0, "too_close_to_tell": 1}, "mean_difference": -0.02, "mean_absolute_difference_as_percent_of_the_mean_size": 11.8, "mean_absolute_difference_in_changes_between_members_as_percent_of_their_mean_size": 28.4}, "RPBE against rev-vdW-DF2": {"on_each_member's_sign": {"agree": 4, "disagree": 0}, "on_each_pair's_order": {"agree": 3, "disagree": 2, "too_close_to_tell": 1}, "mean_difference": 0.06, "mean_absolute_difference_as_percent_of_the_mean_size": 36.8, "mean_absolute_difference_in_changes_between_members_as_percent_of_their_mean_size": 98.8}}}]}